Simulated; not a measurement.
{"molecule": "InMe2(CH2tBu)", "what": "The cross section and rate for the ionisation of dimethyl(neopentyl)indium by electrons, with its polarisability, in the gas", "formula": "C7H17In", "ligands": {"Me": "methyl", "CH2tBu": "neopentyl"}, "about": "Each species is calculated as one molecule in vacuum, in its lowest form found. Molecules are chosen to fill series, and some have never been made.", "series": ["The ions of MMe2(CH2tBu), in the gas", "The ions of InMe2X, in the gas"], "method": {"structure": "The lowest form found of the neutral, a singlet, from starts that the learned potential OrbMol-v2 proposed. It was relaxed in ωB97X-D3(BJ), in PySCF.", "cross_section": "The binary-encounter-Bethe (BEB) model of Kim and Rudd (Phys. Rev. A 50, 3954), a formula with no fitted constant, on the binding and kinetic energies of Hartree–Fock orbitals from PySCF 2.15.1. Those are in def2-TZVP. The level with the largest share (100%) of the orbital that ωB97X-D3(BJ)'s ion lacks is moved to ωB97M-V's vertical ionisation energy, as is any that lies above that, and the others keep Hartree–Fock's energies, which are often too deep. The rates depend strongly on those levels, so they're rougher than the peak. It's the total over all the ions that a collision gives, but leaves out excitation followed by autoionisation. Orbitals of like energies are listed together. Atoms beyond Ne have that basis uncontracted, and SBKJC core potentials, after Huo and Kim (Chem. Phys. Lett. 319, 576). Ionisation from those cores is left out.", "on_G₀W₀'s_levels": "The same sum, on ωB97X-D3(BJ)'s orbitals in that basis, with their binding energies from PySCF's G₀W₀ (density-fitted, by analytic continuation), and with no level moved. Each estimates a band of the photoelectron spectrum, without spin–orbit coupling, though beyond about 20 eV a real band often breaks up into satellites. Levels that DFT puts deeper than 40 eV only keep DFT's energies, and are marked so. A level's make-up is Löwdin's, in the free atoms' orbitals.", "dipole_and_polarisability": "ωB97M-V without its VV10 term, in PySCF, with all electrons in x2c-TZVPPall and diffuse functions. The polarisability is the electronic part alone, from the dipole in small static fields."}, "checks_against_measurements": ["On 13 measured peak cross sections of main-group molecules (etchants, CO2 and halides of Si, Ga, Ge and Sn), BEB on Hartree–Fock's levels is off by a mean of 1.54 Å² (20.6%), and it misses the limits that were set beforehand (20% in values, 50% in their differences, and 85% of those with the right sign). Its mean signed error is -9.8%, and its largest is 3.71 Å². Its differences between related molecules are 38% off, and 10 of the 11 that are clearly not zero have the right sign. On those 13, BEB on G₀W₀'s levels is off by 22.7%, and misses the limits too. On 7 more (alcohols, oxides of nitrogen and C2H2), which are too few to judge, the two are off by 12.5% and 20.6%, or 16.1% and 19.5% with a rough value for SiMe4.", "The rates, and the cross sections away from the peak, aren't checked.", "On 240 measured photoelectron bands up to 20 eV, of 50 small closed-shell molecules with no metal (matched in order), G₀W₀ is off by a mean of 0.24 eV (1.6%) and at most 1.0 eV, which passes the limit of 3% that was set beforehand. On 58 measured first bands of closed shells, many with heavy atoms, G₀W₀ is off by a mean of 0.15 eV (1.3%) and at most 0.5 eV, which passes the limit of 3% that was set beforehand. Radicals' aren't checked.", "On 16 measured polarisabilities (of hydrides, halides, three metallocenes and OsO4), ωB97M-V is off by a mean of 0.31 Å³ (3.6%), which passes the limit of 6% that was set beforehand, as do its trends. It had no case like this one, so this counts as unchecked."], "vertical_ionisation_energy_eV": {"ωB97M-V": 8.57, "PBE0-D3(BJ)": 8.3, "r²SCAN-D4": 8.14, "B2GP-PLYP-D3(BJ)": 8.46}, "Hartree–Fock_orbitals_[binding_eV,kinetic_eV,electrons]": [[9.3, 33.9, 2, "moved to the ionisation energy"], [9.7, 31.8, 2], [12.2, 34.3, 4], [12.7, 32.9, 2], [13.2, 25.7, 2], [13.7, 28.2, 4], [14.4, 25.6, 8], [14.6, 26.0, 2], [15.0, 25.1, 2], [16.3, 25.3, 4], [16.6, 25.0, 2], [19.6, 34.6, 2], [24.3, 41.0, 6], [25.2, 34.6, 4], [27.2, 116.3, 10], [29.8, 35.0, 2], [96.5, 89.6, 6], [143.8, 59.7, 2], [304.9, 435.9, 14]], "BEB_cross_section_Å²": {"10 eV": 0.317, "12 eV": 0.984, "15 eV": 2.93, "20 eV": 8.19, "30 eV": 15.7, "50 eV": 22.1, "70 eV": 23.5, "100 eV": 22.9, "200 eV": 18.2, "500 eV": 10.8, "1000 eV": 6.58}, "its_peak": {"eV": 74, "Å²": 23.5}, "BEB_rate_coefficient_for_Maxwellian_electrons_m³_per_s": {"kT = 2 eV": {"value": 6e-16, "with_the_methods'_highest_and_lowest_ionisation_energies": [6e-16, 6.9e-16]}, "kT = 3 eV": {"value": 4.6e-15, "with_the_methods'_highest_and_lowest_ionisation_energies": [4.6e-15, 5e-15]}, "kT = 5 eV": {"value": 3e-14, "with_the_methods'_highest_and_lowest_ionisation_energies": [3e-14, 3.1e-14]}, "kT = 10 eV": {"value": 1.6e-13, "with_the_methods'_highest_and_lowest_ionisation_energies": [1.6e-13, 1.6e-13]}}, "on_G₀W₀'s_levels": {"G₀W₀_levels_[binding_eV,kinetic_eV,electrons,make-up]": [[8.7, 35.3, 2, "76% C 2p"], [9.1, 33.2, 2, "77% C 2p"], [11.4, 35.0, 4, "74% C 2p, 22% H 1s"], [11.8, 33.7, 2, "71% C 2p, 26% H 1s"], [12.7, 28.0, 4, "56% C 2p, 30% H 1s"], [12.9, 28.8, 2, "56% C 2p, 39% H 1s"], [13.5, 26.3, 8, "59% C 2p, 38% H 1s"], [13.7, 25.9, 2, "61% C 2p, 29% H 1s"], [14.0, 25.5, 2, "61% C 2p, 35% H 1s"], [15.2, 25.8, 6, "67% C 2p, 27% H 1s"], [17.6, 35.6, 2, "40% C 2p, 29% H 1s"], [21.1, 46.8, 4, "42% C 2s, 32% H 1s"], [21.5, 42.5, 2, "44% C 2s, 33% H 1s"], [22.2, 35.6, 4, "47% C 2s, 33% H 1s"], [23.6, 120.2, 4, "99% In 4d"], [23.7, 107.3, 6, "86% In 4d"], [25.6, 35.5, 2, "65% C 2s"], [84.4, 89.9, 6, "100% In 4p", "DFT's"], [127.5, 60.5, 2, "98% In 4s", "DFT's"], [279.1, 435.5, 14, "99% C 1s", "DFT's"]], "BEB_cross_section_Å²": {"10 eV": 0.355, "12 eV": 1.16, "15 eV": 3.93, "20 eV": 9.95, "30 eV": 18.4, "50 eV": 25.1, "70 eV": 26.4, "100 eV": 25.5, "200 eV": 20.2, "500 eV": 11.9, "1000 eV": 7.22}, "its_peak": {"eV": 72, "Å²": 26.4}, "BEB_rate_coefficient_for_Maxwellian_electrons_m³_per_s": {"kT = 2 eV": 7.2e-16, "kT = 3 eV": 5.6e-15, "kT = 5 eV": 3.6e-14, "kT = 10 eV": 1.9e-13}, "agreement": "Its first level, at 8.74 eV, is 2% above ωB97M-V's vertical ionisation energy without its spin–orbit shift. Its peak is 12% above that on Hartree–Fock's levels, and its rate at kT = 3 eV is 23% above theirs."}, "in_ωB97M-V": {"dipole_moment_D": 0.25, "mean_polarisability_Å³": 18.9}, "atoms_in_ωB97X-D3(BJ)_Å": "In 0.000 0.000 0.000; C -0.844 0.307 1.959; H -1.445 -0.557 2.284; H -0.035 0.437 2.697; H -1.477 1.207 1.988; C -0.111 1.607 -1.434; H -0.146 2.593 -0.947; H -1.033 1.498 -2.030; H 0.738 1.587 -2.135; C 1.372 -4.307 -0.431; C 0.665 -3.094 0.199; C 1.169 -2.915 1.639; C -0.849 -3.356 0.218; C 0.963 -1.829 -0.627; H 2.463 -4.150 -0.462; H 1.026 -4.470 -1.464; H 1.178 -5.229 0.143; H 0.662 -2.074 2.139; H 2.253 -2.714 1.652; H 0.987 -3.821 2.240; H -1.391 -2.531 0.711; H -1.090 -4.281 0.767; H -1.243 -3.460 -0.807; H 0.678 -1.994 -1.682; H 2.052 -1.641 -0.646", "run_times": ["ωB97X-D3(BJ) relaxations of a neutral species, with its vibrations, and its single points in four functionals and with spin–orbit coupling, and its ions at that structure, its Hartree–Fock orbitals and its dipole in small fields, in PySCF (25 atoms): 954 s on 8 vCPUs (AMD EPYC).", "ωB97X-D3(BJ) single points of a neutral and its cation, with the neutral's Hartree–Fock orbitals and G0W0 levels, in PySCF (25 atoms): 233 s on 8 vCPUs (Intel Xeon)."]}